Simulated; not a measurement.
{"formula": "AgNO3", "space_group": "R3c", "property": "point defect", "of": {"defect": "interstitial Ag"}, "method": {"name": "r²SCAN supercell at one k-point, searched from several starting structures in PBEsol, corrected for its size, and set against HSE06's band edges", "program": "VASP 6.6.1, with our DFT code for the band edges and the permittivity, and pydefect 0.10.1 for the correction"}, "notes": ["Charges from +3 to −1 were calculated, in a supercell of 60 atoms whose images lie 9.6 Å apart. There, at one mean-value k-point, away from Γ, VASP relaxed nine defect structures with PBEsol, and then, with r²SCAN, the best at each charge that the defect held. A relaxation stops, often at its first step in the second functional, once it is predicted to gain under 4 meV more in the first or 8 meV in the second, and that gain is counted. One that runs out of steps may have up to 50 meV left. The size correction (after Kumagai and Oba) uses a static permittivity of 7.4 to 7.5 by axis.", "Each charge's spin was chosen at a k-point that splits degenerate levels, and in PBEsol unless another came close there, so a higher one may be the true one. Only its likeliest places were calculated, so a lower one may have been missed. Only the nearest neighbours are listed, so longer bonds may be left out.", "The remaining notes are on the crystal's structure and ground state.", "r²SCAN puts Cu's and Ag's filled d levels too high, so such a compound's gap is typically 0.8 to 1.5 eV too narrow, and can close."], "caution": "Some of these results are doubtful; see the notes after them.", "structure": {"cell": {"a": 5.155, "c": 16.388}, "sites": [["Ag", "6a", 0, 0, 0], ["N", "6a", 0, 0, 0.2246], ["O", "18b", 0.1263, 0.3981, 0.3907]], "relaxed_in": "r²SCAN", "starting_structure": "a calculated one from the Materials Project"}, "values": {"stable_charges": null, "transition_levels": null, "formation_energy_with_fermi_level_at_valence_band_top_eV": null, "formation_energy_with_fermi_level_in_mid_gap_eV": null}, "ground_state": {"method": "r²SCAN", "program": "our DFT code", "energy_above_hull_meV_per_atom": 0, "magnetic_order": "none"}, "notes_on_the_results": {"notes": ["The band edges are HSE06's, by our DFT code, 3.6 eV apart. Aligned by the mean electrostatic potential, HSE06's valence-band top lies 0.92 eV below r²SCAN's, and its conduction-band bottom 0.50 eV above r²SCAN's, whose gap is 2.16 eV with the supercell's settings. Unless it is said below, a deep level stays put while those edges move, so its depth changes by that edge's shift.", "The defect's levels aren't settled, since at a charge of −1 the whole cell rearranged. Started from the same rearrangement, the perfect supercell gains nothing that matters in PBEsol, so the rearrangement is the defect's own, and reaches too far for this cell.", "The study goes on without counting those runs of the defect, so none of the numbers below is settled. That leaves no calculated state at a charge of −1, though one there may be stable. It may lie far lower, so any formation energy below may be far too high, and any charge beyond those that were calculated is a guess. As the Fermi level rises through the gap, the defect's charge goes from +1 to 0. (+1/0) lies 2.59 eV above the valence-band top and 0.99 eV below the conduction-band bottom. A missing state could only deepen the donor level.", "At a charge of +1, it has 3 O at 2.19 to 2.29 Å, and one Ag atom has moved 1.0 Å away from it. At a charge of 0, with one unpaired electron and 35% of the atoms' spin on one N, it has 3 O at 2.32 to 2.35 Å and 1 N at 2.80 Å.", "Formation energy, not settled: 1.78 eV with the Fermi level in mid-gap (−0.01 eV at the valence-band top and 2.58 eV at the conduction-band bottom), with a chemical potential, counted from the element at 0 K, of −0.24 eV for Ag, in equilibrium with N₂ gas at 1000 K and 1 bar and solid AgO from the Materials Project. By these energies the crystal can't form from N₂ and O₂ at 1000 K and 1 bar (−1.03 eV for N and −1.10 eV for O), so the growth that needs the least of those gases is taken, whether or not it is the best. Where the energy is below zero, the defect would form until it had moved the Fermi level.", "At a charge of 0 the defect can capture a hole from the valence-band top, which frees 2.59 eV. Its luminescence isn't settled, since its levels aren't, so these numbers are only for information. The atoms then move, by 10.5 amu^½ Å in mass-weighted distance, and give 1.17 eV to phonons, so the emission peaks at 1.42 eV. Of that relaxation, 0.33 eV is the correction for the cell's size, mostly for the ions' polarisation beyond it. The motion and its forces are only those within the cell. By the forces that set off that motion, the phonons' mean energy is 58 meV, and so the Huang–Rhys factor is 20. That makes the band 0.62 eV wide at half its height in the cold, and 0.68 eV at 300 K. The two states' parabolas cross 0.43 eV up, which is the classical barrier to capture without light. Any error in HSE06's gap passes into these energies.", "At a charge of −1 at least one starting structure didn't settle, or rearranged the whole cell, and is left out. Where Ag has a partly filled d or f shell, its levels are less sure, since r²SCAN misplaces such a shell.", "These further numbers aren't settled. A state at a charge of −1 isn't counted, since the whole cell rearranged. If it is counted, then by r²SCAN's own states, at +1, 0 and −1, (+1/−1) lies 1.06 eV below the conduction-band bottom.", "Another form of this crystal is 4 meV per atom lower, so this one may be unstable to a distortion that this supercell can't hold."], "on_the_method": {"known_error": "This sort of defect wasn't checked systematically, but donors' levels deeper than 0.1 eV were 0.4 eV from measured ones on average, and anion vacancies' 0.6 eV; formation energies were 0.5 eV off for Schottky and Frenkel pairs, nearly all in halides, and a like calculation of neutral oxygen vacancies was 0.8 eV off."}}, "run_times": {"this_property": ["Our DFT code, r²SCAN single point (10 atoms, 108 k-points): 4 s on 4 vCPUs (AMD EPYC).", "Our DFT code, HSE06 single point with band energies (10 atoms, 108 k-points, bands at 1 k-point): 16 s on 16 vCPUs (AMD EPYC).", "Our DFT code, r²SCAN single point with band energies (10 atoms, 196 k-points, bands at 4 k-points): 11 s on 4 vCPUs (Intel Xeon).", "Our DFT code, r²SCAN DFPT Γ-point phonons, permittivity and Born charges with their ground state (10 atoms, 128 k-points, further k-points of its own for the field's response): 27 s on 4 vCPUs (AMD EPYC 9R45).", "pydefect, finite-size charge corrections, 12 runs: 2 to 3 s each on 4 vCPUs, summing to 31 s.", "Its runs, timed or not, include those on the perfect crystal, and any on an element, but not those behind its hull of competing phases."]}}